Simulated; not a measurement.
{"property": "adsorption energy", "adsorbate": "SiH2I2", "adsorbate_name": "diiodosilane", "adsorbate_formula": "H2I2Si", "surface": "bare Ta(110)", "series": ["Adsorption of the disubstituted silanes, SiH2X2, on bare Ta(110), changing the group X", "Adsorption of SiH2I2 on the close-packed faces of bare metals, changing the metal"], "definition": "The energy of the slab with one adsorbate, less those of the relaxed clean slab and the free adsorbate, so that a negative one means binding. It has no zero-point, thermal or spin–orbit term.", "method": "Plane-wave PAW DFT in our DFT code, with a dipole correction and Gaussian smearing of 0.2 eV, extrapolated to none. r²SCAN+rVV10 relaxed the slabs at a cutoff of 570 eV with a shifted 3×3 mesh. rev-vdW-DF2 and vdW-DF2 each relaxed the lowest structure and its references again, with no search of its own (so a looser form may be lower in it) and with the slab scaled to its own lattice, at 510 eV (570 for vdW-DF2). VASP 6.6.1 repeated the main single points at 600 eV, from two starts of the spins and with a free moment. Its slabs had real-space projectors, and each of their starts began with a rough run in RPBE. The free adsorbate is in a box, at Γ with 0.01 eV of smearing. Our DFT code's cutoffs are the middle of a smooth edge, and its single points have its search for lower electronic states. The slab's runs have no spin.", "slab": "The slab was cut from the bulk crystal, with 4 atomic layers. The lowest 2 are held at the bulk's places. Its cell has 64 Ta, and one adsorbate on one side, which is 0.81 per nm².", "search": "The learned potential PET-MAD with D3 and another learned potential proposed poses from 208 starts and 48 further moves. DFT took a few steps in 11 trials, and went on to relax 7. The search was for the whole molecule, and didn't look for its reactions, whose products may lie much lower. Starts were put in contact, so a barrier may lie between the gas and a structure here.", "known_errors": "Against 21 measured energies of atoms, CH₃, CO and NO on late transition metals, most at a higher coverage than ours, r²SCAN+rVV10 failed our check. It missed them by 0.55 eV on average (23% of their mean), always binding too strongly, and changes between like cases by 0.14 eV (38%). The other methods' errors in the energies were 20% in rev-vdW-DF2, 8% in vdW-DF2 and 8% in RPBE. For CO and NO alone r²SCAN+rVV10's error was 51%, and it put CO on another site on 4 of 5 metals where it is measured on top. None of those adsorbates had Si. Against the RPA on its own structures, on Cu, Ru, Mo and TiN, r²SCAN+rVV10 bound molecules more strongly by 0.42 eV on average (44%, in 38 cases), and atoms and radicals by 0.45 eV (12%, in 17). rev-vdW-DF2 did so by 21% and 13%. In 70 random cases, two searches that were at least as thorough as this one differed by over 0.05 eV in five (by up to 1.2 eV, or about 50%), and in a sixth only one of them found a minimum with the molecule whole. So a lower structure is missed in a few per cent or more. In 25 cases, 1.3 to 2 times the area moved the energy by 0.02 eV on average (1%), and 0.19 at most. On ten metallic faces two more held layers moved CO's and O's energies by 0.06 eV on average (2%), and by 0.13 at most.", "outcome": "No start stayed whole when DFT relaxed it, even one that began with no bond to the surface, so there is no value for the whole adsorbate. The rest is for the lowest product of those starts or of the same at other sites, which needn't be the lowest that there is.", "energy_of_that_product_eV": {"r²SCAN+rVV10": -7.63, "rev-vdW-DF2": -6.64, "vdW-DF2": -5.1, "r²SCAN+rVV10 in VASP": -7.58}, "agreement": "The 3 functionals agree on the sign. They span 2.53 eV, or 33% of r²SCAN+rVV10's value.", "in_r²SCAN+rVV10": {"geometry": {"about": "A bond here is a distance within 0.4 Å of the sum of two covalent radii, or 0.3 Å with H.", "binding": "It is split into SiH (bonded to the surface's Ta), H (bonded to the surface's Ta) and 2 × I (bonded to the surface's Ta). Within the adsorbate 1 Si–H and 2 I–Si bonds opened.", "bonds_to_the_surface": {"adsorbate Si (which had bonds to 2 H and 2 I) to surface Ta": {"ang": [2.5, 2.56, 2.71, 2.9], "bond_index_ICOBI": [0.68, 0.61, 0.53, 0.38]}, "adsorbate I (which had bonds to 1 Si) to surface Ta": {"ang": [2.84, 2.84, 2.85, 2.85, 3.02, 3.05, 3.37, 3.44], "bond_index_ICOBI": [0.41, 0.41, 0.4, 0.4, 0.28, 0.27, null, null]}, "adsorbate H (which had bonds to 1 Si) to surface Ta": {"ang": [1.99, 2.0, 2.03], "bond_index_ICOBI": [0.23, 0.25, 0.23]}}, "height_of_its_lowest_Si_over_the_outermost_Ta_ang": 1.79, "its_most_changed_bonds_free_and_adsorbed_ang": {"Si–H": [[1.475, 1.495]]}, "largest_move_in_the_slab_but_for_H_ang": {"Ta": 0.21}, "shortest_distance_to_its_periodic_images_ang": 5.87}, "rVV10's_term_within_the_whole_eV": -0.7, "bader_charges_e": {"net_on_the_adsorbate's_atoms": -2.41, "at_its_closest_bonds_before_and_after": {"adsorbate H (which had bonds to 1 Si)": [-0.67, -0.58], "adsorbate Si (which had bonds to 2 H and 2 I)": [2.51, -0.04], "adsorbate I (which had bonds to 1 Si)": [-0.59, -0.56], "surface Ta": [-0.13, 0.06]}}, "dipole_of_the_free_adsorbate_debye": 0.78, "work_function_clean_and_covered_eV": [4.98, 4.43], "d_band_centre_of_the_clean_site_from_the_fermi_level_eV": {"Ta": 1.24}, "other_relaxed_structures": [{"binding": "It is split into SiH (bonded to the surface's Ta), H (bonded to the surface's Ta) and 2 × I (bonded to the surface's Ta). Within the adsorbate 1 Si–H and 2 I–Si bonds opened.", "energy_from_the_same_zero_eV": -7.49}], "structure": {"about": "In Å, from the slab's nearest atom, with z along the outward normal.", "cell_ang": [[11.41, 0.0, 0.0], [-3.803, 10.757, 0.0], [0.0, 0.0, 28.0]], "adsorbate": ["Si 1.17 1.41 1.78", "H -1.42 0.94 1.03", "H 1.06 1.40 3.27", "I 4.64 -1.17 2.22", "I -2.62 3.97 2.23"], "nearest_atoms_of_the_slab": ["Ta 0.00 0.00 0.00", "Ta -2.84 0.06 -0.07", "Ta -0.86 2.67 0.14", "Ta 2.01 2.90 -0.05", "Ta 2.87 0.12 0.11", "Ta 3.79 -2.73 0.00", "Ta 5.82 0.17 0.01", "Ta -1.80 5.54 0.00", "Ta -3.87 2.71 0.00", "Ta -1.86 1.44 -2.27", "Ta 6.72 -2.60 -0.02", "Ta -4.73 5.49 -0.02", "Ta -1.89 -2.64 -0.02"]}}, "as_the_other_functionals_relaxed_it": {"rev-vdW-DF2": {"lattice_longer_by_percent": 0.2, "bond_from_its_Si_to_Ta_ang": 2.52}, "vdW-DF2": {"lattice_longer_by_percent": 2.7, "bond_from_its_Si_to_Ta_ang": 2.55}}, "orbital_levels_from_the_vacuum_eV": {"about": "An empty level within 1.2 eV of the vacuum is left out.", "r²SCAN+rVV10": {"free_adsorbate": {"highest_filled": -6.93, "lowest_empty": -2.03}}}, "runs_below": "They are those on the slab with its adsorbate, and any that ran out of memory. The references' had like inputs, and are left out with their warnings. The first steps were stopped after six on purpose, which our DFT code can call a failure.", "run_times": ["relaxations with a learned potential, and not DFT (69 atoms): 26 s on one shared H100.", "search for poses with the learned potential PET-MAD-S 1.6.0 and D3 (69 atoms): 534 s on 16 vCPUs (Intel Xeon).", "run in our DFT code that needed more memory, 13 runs: 153 to 841 s each on 8 vCPUs (AMD EPYC, Intel Xeon).", "r²SCAN+rVV10 first steps from several poses in our DFT code, 3 runs (69 atoms): 1,065 to 2,166 s each on 16 vCPUs (AMD EPYC, Intel Xeon).", "r²SCAN+rVV10 relaxation in our DFT code, 5 runs (69 atoms): 373 to 4,073 s each on 16 vCPUs (AMD EPYC, Intel Xeon).", "r²SCAN+rVV10 single point in our DFT code, 2 runs (69 atoms): 554 to 786 s each on 16 vCPUs (AMD EPYC, Intel Xeon).", "rev-vdW-DF2 relaxation in our DFT code (69 atoms): 623 s on 16 vCPUs (Intel Xeon).", "rev-vdW-DF2 single point in our DFT code (69 atoms): 223 s on 16 vCPUs (Intel Xeon).", "vdW-DF2 relaxation in our DFT code (69 atoms): 523 s on 16 vCPUs (Intel Xeon).", "vdW-DF2 single point in our DFT code (69 atoms): 275 s on 16 vCPUs (Intel Xeon)."]}